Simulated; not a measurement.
{"formula": "SrV2O4", "space_group": "Pmmn", "property": "orbital make-up of the electronic states", "method": {"name": "r²SCAN+U (U = 1 eV on V), with Löwdin's projections of the states", "program": "our DFT code", "known_error": "In our tests on eleven compounds of Cr to Ni, VASP's U, which acts on other orbitals than our DFT code's, gave the d states 1 to 9 points more of the valence edge, in one made the lowest empty state another band's, and moved the d states' centre up by up to 0.4 eV and the anion's p down by up to 0.6 in the five where those were compared, while another choice of orbitals often changes a share by 10 to 60% of itself."}, "notes": ["Our DFT code projects the states on free atoms' orbitals, made orthogonal by Löwdin's method, and our own script averages over energy, so counts and shares are approximate.", "A shell's centre is the mean energy of the middle 80% of its filled states, over all its element's atoms, and its marks are the means around their 10% and 90% points. Its count includes its share of the bonds, so a formally empty shell has one too.", "What a shell has below the lowest energy that is counted, as in the 2s bands of N, O and F, is left out, so its count can be short.", "Energies are from the valence-band top, and states are counted down to −12 eV. A shell may have gaps between its marks, so its centre is a mean and needn't be a level. Weight in a distant band can pull a mark far out, and the centre too.", "The U lowers the filled states of the shell that it acts on and raises the empty ones, so these figures depend on its size.", "The shares of the highest filled and the lowest empty state are means over any states that are degenerate with them. Those within 0.3 eV can differ, since a flatter band nearby can outweigh that state.", "The rest of the states lies in shells that aren't named, such as most elements' outer s, or in no orbital, as between the atoms. Most metals' empty p shells aren't projected on, so their neighbours' counts and shares take in part of that weight.", "The empty d shell of Sr is projected on for the shares, and not for the counts.", "The d shell of Sr is wide enough to take in part of the neighbours' states, so its weight in the filled states can be too high.", "The remaining notes are on the crystal's structure and ground state.", "In our tests on oxides, the gap in r²SCAN with a U missed measured ones by 0.5 eV on average, and was about as often too wide as too narrow.", "r²SCAN+U can choose the wrong magnetic order, or give one to a crystal that really has none."], "caution": "The crystal's structure or ground state is in some doubt; see the notes after the results.", "values": {"filled_shells": {"V 3d": {"electrons_per_atom": 3.1, "centre_eV": -2.5, "lower_mark_eV": -5.7, "upper_mark_eV": -0.2}, "O 2p": {"electrons_per_atom": 5.1, "centre_eV": -4.28, "lower_mark_eV": -5.8, "upper_mark_eV": -2.7}}, "shares_within_0.3_eV_of_the_valence_band_top_percent": {"V 3d": 73, "O 2p": 24, "Sr 4d": 1, "the rest": 2}, "shares_within_0.3_eV_of_the_conduction_band_bottom_percent": {"V 3d": 83, "O 2p": 13, "Sr 4d": 1, "the rest": 2}, "shares_of_the_highest_filled_state_percent": {"V 3d": 66, "O 2p": 31, "Sr 4d": 2, "the rest": 1}, "shares_of_the_lowest_empty_state_percent": {"V 3d": 86, "O 2p": 9, "Sr 4d": 3, "the rest": 2}}, "structure": {"origin_choice": 2, "cell": {"a": 5.91, "b": 11.706, "c": 5.219}, "sites": [["Sr", "2a", 0.25, 0.25, 0.1499], ["Sr", "2b", 0.25, 0.75, 0.4486], ["V", "4c", 0, 0, 0], ["V", "4e", 0.25, 0.0075, 0.5067], ["O", "4e", 0.25, 0.0929, 0.8407], ["O", "4e", 0.25, 0.5843, 0.1692], ["O", "8g", 0.0022, 0.5967, 0.6581]], "relaxed_in": "r²SCAN+U (U = 1 eV on V)", "starting_structure": "a guess, made by putting other elements into another crystal's structure, and relaxing or resizing it with learned potentials"}, "ground_state": {"method": "r²SCAN+U", "program": "our DFT code", "energy_above_hull_meV_per_atom": 0, "magnetic_order": "antiferromagnetic"}, "notes_on_the_results": {"notes": ["The remaining notes are on the crystal's structure and ground state.", "The electrons with a U may settle in several states, and this is the lowest that a search found in this cell."]}, "run_times": {"this_property": ["Our DFT code, r²SCAN+U single point with density of states, 2 runs (28 atoms, 75 k-points, 550-point k-mesh for the density of states, spin-polarised): 2.2 min each on 16 vCPUs (AMD EPYC).", "Of these, the runs added for the analysis of the shells (methods run: r²SCAN+U) used 35 vCPU-minutes.", "Of these, the runs added for the analysis of the band edges (methods run: r²SCAN+U) used 35 vCPU-minutes.", "A calculation may also rest on runs that weren't added for it."]}}